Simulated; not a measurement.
{"formula": "Hf2TaBi", "space_group": "P4/mmm", "property": "electric field gradients and quadrupole couplings", "method": {"name": "r²SCAN", "program": "dft", "known_error": "In our tests on 74 crystals, 83 quadrupole couplings of various elements lay typically 10% from the measured ones, and within 25% four times in five, though small ones can be far off."}, "notes": ["The gradients are for atoms at rest. Vzz is the tensor's principal value of largest size. A coupling is the size of eQVzz/h, for the isotope's tabulated quadrupole moment Q (Stone, IAEA, INDC(NDS)-0833, 2021, and for Bi arXiv:2503.19488). The gradients are calculated with harder PAW data than usual, which can change the gradients at elements other than Bi by about a tenth.", "Spin–orbit coupling is left out, which can move the gradients at and beside Hf, Ta and Bi. In our tests it moved some heavy elements' by next to nothing, and Bi's in Bi₂Se₃ by over half."], "caution": "Some of these results are doubtful; see the notes after them.", "structure": {"cell": {"a": 3.651, "c": 6.407}, "sites": [["Hf", "2g", 0, 0, 0.238], ["Ta", "1c", 0.5, 0.5, 0], ["Bi", "1d", 0.5, 0.5, 0.5]], "relaxed_in": "r²SCAN", "starting_structure": "a calculated one from the Alexandria database"}, "values": {"sites": {"Hf": {"Vzz_1e21_V_per_m2": -5.32, "asymmetry": 0.0, "isotope": "177Hf", "quadrupole_coupling_size_MHz": 434, "highest_NQR_line_MHz": 93.0}, "Ta": {"Vzz_1e21_V_per_m2": 31.9, "asymmetry": 0.0, "isotope": "181Ta", "quadrupole_coupling_size_MHz": 2446, "highest_NQR_line_MHz": 524}, "Bi": {"Vzz_1e21_V_per_m2": 23.3, "asymmetry": 0.0, "Vzz_axis": "along c (towards a neighbouring Ta)", "isotope": "209Bi", "quadrupole_coupling_size_MHz": 238, "highest_NQR_line_MHz": 39.7}}}, "ground_state": {"method": "r²SCAN", "program": "dft", "energy_above_hull_meV_per_atom": 72, "magnetic_order": "none"}, "notes_on_the_results": {"notes": ["By Löwdin's projections, Bi's p orbital along the axis of Vzz holds 1.16 electrons, and the two across it 1.23 each on average. These counts move charge from anions to cations, so they compare only between sites with like neighbours, and to about 0.03 electron. In our tests an imbalance of under 0.2 electron followed the gradient poorly.", "At Hf and Ta, a coarser mesh of k-points may change the gradient by up to a quarter, or by 0.04 × 10²¹ V/m² where it is small."]}, "run_times": {"this_property": ["r²SCAN single point with electric field gradients (4 atoms, 11,616 k-points, 800 eV cutoff): 51 s on 16 vCPUs (AMD EPYC).", "r²SCAN single point with electric field gradients (4 atoms, 4,356 k-points, 800 eV cutoff): 47 s on 4 vCPUs (AMD EPYC).", "r²SCAN single point (4 atoms, 2,366 k-points): 14 s on 4 vCPUs (AMD EPYC).", "Together these used 18 vCPU-minutes."]}}